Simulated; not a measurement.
{"formula": "YRu2Ge2", "space_group": "I4/mmm", "property": "phonon spectrum", "method": {"name": "harmonic phonons by finite displacements in r²SCAN", "program": "The DFT code for the forces and phonopy 4.13 for the interpolation, with our own scripts for the force constants and sums", "known_error": "In our tests on crystals that r²SCAN makes metals without moments, the entropy at 298 K was typically 2% from the measured one and at worst 13% too low (13 crystals), the highest optical frequency at Γ, without any longitudinal shift, typically 4% and at worst 14% (14), and the zone's boundary wasn't tested."}, "notes": ["The force constants are from frozen waves at 10 distinct wavevectors, on a superlattice that is at least 11 Å across.", "The electrons are smeared by 0.15 eV, which weakens any anomaly that comes from the Fermi surface.", "The sums over the modes are given whether or not the crystal survives to each temperature, and leave out anharmonicity, thermal expansion and the electrons' part.", "The k-points can move a metal's low modes far: in our tests a denser mesh raised one by half in one metal, and made a large imaginary one real in another.", "An instability that the Fermi surface causes between the calculated wavevectors could be missed, as could a weak one to a uniform strain.", "The Debye temperature is that of a Debye spectrum with the same mean frequency, and can lie far from the usual one, which rests on the sound waves.", "The dispersion's lines are in the reciprocal axes of the conventional cell, and run from Γ up to the wave that doubles the primitive cell. A point with * is interpolated, which is least sure for the lowest branches, and can make a real mode imaginary.", "Wavevectors q are in the reciprocal axes of the conventional cell."], "structure": {"cell": {"a": 4.242, "c": 9.803}, "sites": [["Y", "2a", 0, 0, 0], ["Ru", "4d", 0, 0.5, 0.25], ["Ge", "4e", 0, 0, 0.3687]], "relaxed_in": "r²SCAN", "starting_structure": "a measured one from the Crystallography Open Database"}, "values": {"has_imaginary_modes": false, "highest_frequency_cm-1": 296, "optical_frequencies_at_gamma_cm-1": [109, 121, 121, 143, 143, 167, 247, 250, 275, 275, 294, 294], "frequencies_at_zone_boundary_cm-1": {"q = (0, 0, 1)": [71, 71, 107, 107, 117, 135, 135, 136, 155, 199, 269, 274, 274, 296, 296], "q = (1/2, 0, 1/2)": [73, 100, 102, 110, 113, 130, 137, 170, 196, 244, 247, 260, 273, 280, 283], "q = (1/2, 1/2, 0)": [88, 92, 113, 115, 115, 118, 166, 187, 189, 239, 242, 250, 256, 275, 282]}, "dispersion_cm-1": {"(ζ, 0, 0)": {"ζ = 0": [0, 0, 0, 109, 121, 121, 143, 143, 167, 247, 250, 275, 275, 294, 294], "ζ = 1/4*": [51, 58, 90, 103, 118, 121, 138, 161, 171, 244, 249, 272, 277, 285, 290], "ζ = 1/2": [92, 97, 102, 106, 121, 122, 124, 173, 197, 246, 250, 260, 272, 281, 283], "ζ = 3/4*": [92, 95, 103, 109, 116, 128, 128, 157, 168, 210, 265, 271, 275, 288, 292], "ζ = 1": [71, 71, 107, 107, 117, 135, 135, 136, 155, 199, 269, 274, 274, 296, 296]}, "(ζ, ζ, 0)": {"ζ = 0": [0, 0, 0, 109, 121, 121, 143, 143, 167, 247, 250, 275, 275, 294, 294], "ζ = 1/8*": [36, 38, 72, 104, 118, 123, 142, 152, 167, 245, 249, 274, 275, 289, 293], "ζ = 1/4": [69, 69, 96, 114, 117, 131, 139, 169, 171, 244, 248, 269, 272, 277, 287], "ζ = 3/8*": [85, 89, 100, 113, 115, 130, 158, 179, 185, 244, 246, 250, 261, 280, 280], "ζ = 1/2": [88, 92, 113, 115, 115, 118, 166, 187, 189, 239, 242, 250, 256, 275, 282]}, "(0, 0, ζ)": {"ζ = 0": [0, 0, 0, 109, 121, 121, 143, 143, 167, 247, 250, 275, 275, 294, 294], "ζ = 1/4*": [22, 22, 43, 109, 119, 119, 141, 141, 166, 238, 256, 274, 274, 295, 295], "ζ = 1/2": [44, 44, 83, 111, 115, 115, 137, 137, 162, 224, 262, 273, 273, 296, 296], "ζ = 3/4*": [62, 62, 110, 110, 112, 123, 135, 135, 157, 208, 267, 273, 273, 296, 296], "ζ = 1": [71, 71, 107, 107, 117, 135, 135, 136, 155, 199, 269, 274, 274, 296, 296]}}, "density_of_states": {"bin_width_cm-1": 20, "percent_of_modes": [0, 0, 1, 4, 9, 20, 9, 5, 8, 4, 1, 3, 11, 16, 9]}, "mean_frequency_cm-1": 179, "mean_frequency_by_element_cm-1": {"Y": 109, "Ru": 185, "Ge": 209}, "debye_temperature_of_the_mean_frequency_K": 344, "widest_gap_cm-1": 0, "zero_point_energy_meV_per_atom": 33.4, "vibrational_free_energy_meV_per_atom": {"50 K": 33, "100 K": 30, "200 K": 12, "298 K": -16, "600 K": -145, "1000 K": -375}, "vibrational_entropy_J_per_K_mol_atoms": {"50 K": 2.8, "100 K": 10.2, "200 K": 23.0, "298 K": 31.9, "600 K": 48.7, "1000 K": 61.3}, "isochoric_heat_capacity_J_per_K_mol_atoms": {"50 K": 6.5, "100 K": 14.9, "200 K": 21.4, "298 K": 23.2, "600 K": 24.5, "1000 K": 24.8}, "isochoric_specific_heat_at_298_K_J_per_g_K": 0.266, "mean_on_site_force_constant_N_per_m": {"Y": 64, "Ru": 237, "Ge": 209}, "rms_displacement_along_one_axis_at_298_K_Å": {"Y": 0.089, "Ru": 0.067, "Ge": 0.07}, "rms_displacement_along_one_axis_at_0_K_Å": {"Y": 0.043, "Ru": 0.033, "Ge": 0.037}, "rms_displacement_by_axis_at_298_K_Å": {"Y": {"c": 0.095, "perpendicular to c": 0.086}, "Ru": {"c": 0.077, "perpendicular to c": 0.061}, "Ge": {"c": 0.073, "perpendicular to c": 0.068}}}, "ground_state": {"method": "r²SCAN", "program": "dft", "energy_above_hull_meV_per_atom": 0, "magnetic_order": "none"}, "notes_on_the_results": {"notes": ["The zone's boundary is listed only where a wave doubles the cell. The softest mode there has 63% of its kinetic energy on Ru and 37% on Ge, and moves the atoms mostly perpendicular to c.", "The spectrum has no gap wider than 6 cm⁻¹."]}, "run_times": {"this_property": ["r²SCAN single point (5 atoms, 1,152 k-points): 12 s on 4 vCPUs (AMD EPYC).", "r²SCAN single point, 35 runs: from 15 s (5 atoms, 1,152 k-points) to 87 s (20 atoms, 288 k-points) on 16 vCPUs, summing to 29 min.", "phonopy, phonon spectrum and thermal properties from given force constants (5 atoms): 1 s on 4 vCPUs (Intel Xeon).", "phonopy, phonon density of states from given force constants (5 atoms): 1 s on 4 vCPUs (Intel Xeon).", "phonopy, phonon dispersion from given force constants (5 atoms): 1 s on 4 vCPUs (Intel Xeon).", "Together these used 7.8 vCPU-hours."]}}